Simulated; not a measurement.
{"material": "amorphous Al₀.₅Sm₀.₅O₁.₀₉N₀.₂₇ on Si", "family": "amorphous insulators on silicon, germanium and other cubic channels", "design": {"channel": "Si", "host": "Sm", "guest": "Al", "share": 0.5, "nitrogen": 0.2}, "what": "band alignment of amorphous Al₀.₅Sm₀.₅O₁.₀₉N₀.₂₇ and Si(001), as the mean of 10 stacks", "method": "A stack is periodic, with two abrupt interfaces on Si(001), and has no native oxide, interlayer, hydrogen or fixed charge. The insulator has just enough extra anions to take the electrons of the faces' cut bonds. The insulator was melted and quenched between the faces by the learned potential PET-MAD, with every mass set to 25 u, under restraints that keep the channel whole, its back bonds free of anions, the anions apart and the film unpolarised. Then r²SCAN relaxed it for up to about eight steps at one k-point, with the channel's inner planes held, and lined up the two sides by the potentials at their atoms. The insulator's edges are medians over 6 cells of the glass alone, which PET-MAD quenched and r²SCAN relaxed. They are from PBE0 with 1/ε∞ of exact exchange, in one snapshot of PET-MAD's zero-point and 300 K vibrations. The channel's edges are HSE06's at r²SCAN's lattice, with the valence edge raised as spin–orbit coupling raises r²SCAN's. The code is our DFT code, but for the channel's lattice and spin–orbit shift and the glass's ε∞, which are VASP's. The optical permittivity is from r²SCAN in VASP.", "check_against_measurements": {"summary": "This method failed its check, against internal photoemission from one group on 12 channels and photoemission from seven groups on silicon. Between channels, a change in the insulator's conduction edge over the channel's valence edge was 0.68 eV off (root mean square), where 0.5 was allowed and predicting no change gives 0.70. A change of insulator was 0.69 eV off for electrons, against 0.64, and 0.87 for holes, against 0.92. Without silica, both were about twice as far off as predicting no change. Against internal photoemission, the conduction edges of insulators other than silica lay 0.5 eV too low on silicon, on average, and 0.5 eV too high on germanium. Barriers for holes were 0.7 eV too high on average, and Al₂O₃'s and HfO₂'s on silicon 0.9 to 2.3 eV too high. Nine of the alloy channels weren't compared, SiGe among them. The channel's gap, which the barrier for electrons subtracts, is unchecked, as are the density, the permittivity and the bonds.", "properties": {}}, "known_limit": "Where our DFT code holds a lanthanide's 4f shell in the core, it uses pslibrary's PAW files with an added f projector. That projector was set by agreement with VASP, so a repeat in VASP isn't wholly independent.", "caveats": ["The potential feels no long-range field, and it sets where the ions near the interface end up, and so the interface's dipole. Melting eight pairs again in r²SCAN moved their mean barriers by up to 0.7 eV, and the standard errors leave that out.", "A stack has a gap if r²SCAN gives it over 0.3 eV at its one k-point. The others are averaged in, and the mean is unsound if they are the majority.", "The learned potential treated Sm as Y. DFT has Sm with its 4f shell in the core, so the edges leave out any 4f levels.", "By our own rule, a cell is partly crystallised if its cations' strongest Bragg peak is over half a perfect crystal's. Glassy ones have 0.15 to 0.4 of it, and some lie between.", "The hybrid's gaps of these glasses can miss those of real films by about 2 eV either way. Silica's is 9.9 eV against a measured 8.9 (Afanas'ev and Stesmans, 2000)."], "against_photoemission": "This very pair wasn't compared. In the check's Al₂O₃ on Si, the insulator's conduction edge over the channel's valence edge is 1.37 eV below the median of 4 series of measurements (whose values span 0.6 eV), and the barrier for holes is 1.87 eV above the median of 6 series of measurements (whose values span 1.0 eV). In the check's Al₂Hf₂O₇ on Si, the insulator's conduction edge over the channel's valence edge is 0.76 eV below one group's measured value, and the barrier for holes is 1.77 eV above one group's measured value. In the check's AlLaO₃ on Si, the insulator's conduction edge over the channel's valence edge is within 0.1 eV of one group's measured value, and the barrier for holes is 0.36 eV above what follows from that group's gap of the insulator. Nitrogen moves the valence edge, and this design may miss by another amount.", "percent_of_stacks_with_a_gap": 70.0, "channel_gap_ev": 1.117, "values": {"electron_barrier_ev": 1.303, "hole_barrier_ev": 2.246, "insulator_gap_ev": 4.665, "density_g_cm3": 5.461, "optical_permittivity": 3.77}, "standard_errors_of_sampling": {"electron_barrier_ev": 0.202, "hole_barrier_ev": 0.178, "insulator_gap_ev": 0.12, "density_g_cm3": 0.046, "optical_permittivity": 0.033}, "standard_deviation_between_stacks_ev": 0.553, "with_the_glass_edges_from": {"r2scan": {"electron_barrier_ev": 0.732, "hole_barrier_ev": 1.295}, "hse06": {"electron_barrier_ev": 0.986, "hole_barrier_ev": 1.847}, "dielectric_dependent_pbe0_at_rest": {"electron_barrier_ev": 1.383, "hole_barrier_ev": 2.313}}, "partly_crystallised_but_counted_with_the_rest": {"stacks": "0 of 10", "cells_of_the_glass": "0 of 6"}, "definitions": "The barrier for holes is the channel's valence edge less the insulator's, and that for electrons is the insulator's conduction edge less the channel's. By our own rule, the glass's valence edge passes over one filled level for every 20 anions, which in oxides usually puts it 0.2 to 0.7 eV under the highest, and with nitrogen can put it further. Its conduction edge passes over up to as many empty levels that are spread over fewer than ten atoms.", "run_times": ["r²SCAN and HSE06 on the channel's crystal in our DFT code (8 atoms): 26 s on 16 vCPUs (Intel Xeon).", "melt, quench and vibrations of the glass with PET-MAD, 6 runs (109 atoms): 2,143 to 3,160 s each on 4 vCPUs (AMD EPYC).", "r²SCAN relaxation of the glass in our DFT code, 6 runs (109 atoms): 194 to 460 s each on 16 vCPUs (AMD EPYC, Intel Xeon).", "levels of the glass in our DFT code, once with HSE06 and twice with dielectric-dependent PBE0, 6 runs (109 atoms): 229 to 489 s each on 16 vCPUs (AMD EPYC, Intel Xeon).", "melt and quench of the insulator on the channel with PET-MAD, 10 runs (225 atoms): 534 to 1,779 s each on 16 vCPUs (AMD EPYC, Intel Xeon).", "r²SCAN relaxation of the stack in our DFT code, 10 runs (225 atoms): 132 to 338 s each on 16 vCPUs (AMD EPYC, Intel Xeon)."]}